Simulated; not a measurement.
{"title": "Diffusion of Sb through TiSi, by Si vacancies", "series": ["Guests in TiSi, on the Si site", "Sb in silicides, on a non-metal's site"], "method": "Plane-wave PAW DFT in our DFT code, in a neutral periodic cell of the ideal crystal, of fixed size, at 0 K, with no zero-point energy or spin–orbit coupling. The learned potential PET-MAD-S 1.6 proposed starting structures, and gives none of the values. r²SCAN relaxed them with quicker settings: a 2×2×2 k-mesh, a smearing of 0.2 eV, coarser grids, larger cores for a host's late metals, and plane waves that fade out around 390 eV. r²SCAN's energies are single points at those structures, on a 6×6×5 mesh (interpolated from a coarser one) with that cutoff at 390 eV and a search for lower electronic and magnetic states, and are extrapolated from a smearing of 0.1 eV to none. PBEsol, RPBE and optB86b-vdW gave single points on the coarse mesh, with spin only where r²SCAN has moments and with those structures stretched to each one's own lattice, and take r²SCAN's correction for the mesh.", "search": "The potential found 18 forms and tried 84 paths between them. r²SCAN then made 16 relaxations, screened the saddles that could matter by single points, and made 6 climbing-image elastic bands, from bent starts. No saddle's vibrations were calculated. The search allows one vacancy, within 5.0 Å of the guest, and at most one host atom on a wrong site, so it leaves out clusters of vacancies. This is diffusion through the perfect lattice, while in a real film grain boundaries are often much faster.", "definitions": "The migration barrier is the highest saddle of the lowest path found on which the guest can travel without end, over the defect's lowest form. The pair has to travel as a whole, so the vacancy must also get round the guest, or leave it and come back. A binding energy is positive where the two attract. The activation energies are the highest saddle over the lone guest on its site, with and without the cost of making the vacancy, and hold at low temperature while few guests are paired. But where a vacancy costs less than the binding energy, most guests on these sites are paired in equilibrium, so the one with equilibrium vacancies counts from the pair, and equals the migration barrier. Clusters aren't allowed for. A guest that prefers another sort of site has to pay that difference too. A removed host atom goes to a reservoir at either of two limits. Each is where the host meets that pure element (hexagonal close-packed Ti; diamond-cubic Si) or, if that comes first, where the other element's vacancies cost nothing. Each method has its own limits, which are named as in r²SCAN. These are outer bounds, which ignore antisites, the host's other compounds and any that the guest would form. A relaxation volume is by how much the defect would swell the crystal at a fixed shape (which the bulk modulus also assumes), and directions are on the conventional cell's three axes.", "known_errors": "Against measurements, the main method's activation energies with equilibrium vacancies, taken at a pure element's chemical potential or midway between the two and not at these records' narrower limits, were 51% off on average (2.25 eV, and at worst 101% too high, for Mo in MoSi₂) for 10 cases in TiC, ZrC, NbC, NiAl, MoSi₂, TiSi₂, CoSi₂ and TiN, and 9 were too high. That misses our mark for the values. The other functionals erred alike. The cell's size and the search's limits explain a part. The rest, which wasn't tested, is probably that real samples are off stoichiometry, and diffuse by clusters of defects or along boundaries. So diffusion in a real film may be many decades faster. The barrier wasn't checked apart from the other terms. In tests, a final mesh 1.6 times as dense moved 9 barriers by 0.01 eV on average (0.4% of their size, and 0.03 eV at most), and 21 vacancies' formation energies by 0.03 eV on average (1.4% of their size, and 0.13 eV at most). Cells of twice the size moved 14 barriers by 0.09 eV on average (3.0% of their size, and 0.39 eV at most), and 12 vacancies' formation energies by 0.07 eV on average (2.3% of their size, and 0.29 eV at most). VASP in our DFT code's place moved 7 barriers by 0.01 eV on average (0.3% of their size, and 0.02 eV at most), and 4 vacancies' formation energies by 0.01 eV on average (0.3% of their size, and 0.02 eV at most). The search can miss a lower path or form. Of 53 routes that a test searched again, twice as hard and with other potentials, 4 ended with a saddle or a resting form over 0.1 eV lower, and 2 with one that much higher, by up to 23% of the barrier. Binding energies are less sure in proportion. The denser mesh moved 7 of them by 0.03 eV on average (9% of their size, and 0.06 eV at most), and the larger cells moved 10 by 0.04 eV (10%, and 0.14 eV at most).", "host": {"name": "TiSi", "structure": "FeB type", "space_group": "Pnma (62)", "r²SCAN lattice constants, Å": [6.507, 3.631, 4.99], "r²SCAN bulk modulus, GPa": 155, "supercell": "96 sites, at least 11.91 Å from their images", "formation energy, eV per atom": {"r²SCAN": -0.81, "PBEsol": -0.85, "RPBE": -0.74, "optB86b-vdW": -0.77}, "r²SCAN mean Bader charges, e": {"Ti": 1.26, "Si": -1.26}, "r²SCAN chemical potentials, in eV from the pure elements'": {"Ti-rich": {"Ti": 0.0, "Si": -1.61}, "Si-rich": {"Ti": -1.61, "Si": 0.0}}}, "values": {"migration barrier, eV": {"r²SCAN": 3.94, "PBEsol": 3.98, "RPBE": 3.61, "optB86b-vdW": 3.81}, "vacancy's formation energy, eV": {"against pure Si": {"r²SCAN": 2.82, "PBEsol": 3.01, "RPBE": 2.55, "optB86b-vdW": 2.8}, "Ti-rich": {"r²SCAN": 1.21, "PBEsol": 1.3, "RPBE": 1.07, "optB86b-vdW": 1.25}, "Si-rich": {"r²SCAN": 2.82, "PBEsol": 3.01, "RPBE": 2.55, "optB86b-vdW": 2.8}}, "activation energy with equilibrium vacancies, eV": {"Ti-rich": {"r²SCAN": 4.06, "PBEsol": 4.24, "RPBE": 3.66, "optB86b-vdW": 4.04}, "Si-rich": {"r²SCAN": 5.67, "PBEsol": 5.95, "RPBE": 5.14, "optB86b-vdW": 5.59}}, "binding energy of the lowest pair, eV": {"r²SCAN": 1.09, "PBEsol": 1.03, "RPBE": 1.02, "optB86b-vdW": 1.02}, "activation energy at a fixed concentration of vacancies, eV": {"r²SCAN": 2.85, "PBEsol": 2.94, "RPBE": 2.59, "optB86b-vdW": 2.79}, "r²SCAN binding energy of a pair 4.91 Å apart, partly with the quicker settings, eV": 0.11, "the path's highest hop that moves the guest": {"in which": "the guest moves 1.82 Å", "its top over the lowest pair, eV": {"r²SCAN": 0.53, "PBEsol": 0.48, "RPBE": 0.42, "optB86b-vdW": 0.47}}, "directions": "That barrier is for travel along [0 1 0] or any equivalent. A vacancy that goes further than 5.0 Å from the guest wasn't tried, and might open more directions at that barrier.", "migration barrier in all three dimensions (an upper bound), eV": {"r²SCAN": 4.21, "PBEsol": 4.03, "RPBE": 3.85, "optB86b-vdW": 3.9}, "agreement": "r²SCAN, PBEsol, RPBE and optB86b-vdW put the migration barrier from 3.61 to 3.98 eV, a spread of 9% of r²SCAN's value."}, "rates": {"about": "Each is log₁₀ of a rate in s⁻¹, as ν exp(−E/kT) with that functional's energy. ν is 6.9 THz, the frequency in a sine-shaped well of the limiting hop's r²SCAN height, length and mass. That leaves out the entropy and the number of equivalent hops, which can add two or more decades, and an error of 0.1 eV is 0.75 decades at 400 °C.", "one pair's passages over the highest saddle": {"100 °C": {"r²SCAN": -40.4, "PBEsol": -40.9, "RPBE": -35.9, "optB86b-vdW": -38.6}, "400 °C": {"r²SCAN": -16.7, "PBEsol": -16.9, "RPBE": -14.2, "optB86b-vdW": -15.7}, "800 °C": {"r²SCAN": -5.7, "PBEsol": -5.8, "RPBE": -4.1, "optB86b-vdW": -5.1}}}, "the lowest form, in r²SCAN": {"form": "The guest is on a site of Si, 0.29 Å from its centre. Empty site: Si (2.1 Å from the guest).", "guest's nearest atoms' distances, Å": {"Si": [2.59, 3.28], "Ti": [2.62, 2.64, 2.71, 2.75, 2.77, 2.81, 2.82]}, "guest's Bader charge, e": -1.28, "guest's Bader volume, Å³": 26.5, "guest's moment, μB": 0.02, "relaxation volume, Å³": 5.6, "atoms around the guest (x y z from it, Å)": "Si -0.55 -2.13 1.37; Ti -1.46 1.68 -1.38; Ti 2.03 1.68 -0.06; Ti 0.93 -0.31 2.53; Ti -2.43 -0.32 1.25; Ti 0.94 -0.25 -2.59; Ti -1.39 -2.09 -1.27; Ti 1.89 -2.08 -0.05; Si 0.01 3.28 -0.04; Si -3.21 -0.24 -1.20"}, "the highest saddle, in r²SCAN": {"on a hop in which": "an atom of Si moves 3.75 Å", "that atom's nearest atoms' distances, Å": {"Ti": [2.27, 2.28, 2.36, 2.55], "Sb": [2.53], "Si": [2.67, 2.73]}, "guest's nearest atoms' distances, Å": {"Si": [2.53], "Ti": [2.71, 2.73, 2.74, 2.76, 2.83, 2.83, 2.94]}, "guest's Bader charge, e": -1.17, "guest's Bader volume, Å³": 27.0, "guest's moment, μB": 0.01, "relaxation volume, Å³": 17.2, "atoms around the guest (x y z from it, Å)": "Si -0.92 -0.30 2.34; Ti -1.41 1.84 -1.40; Ti -1.40 -1.88 -1.40; Ti 2.03 1.83 -0.09; Ti 2.02 -1.88 -0.10; Ti 1.00 -0.03 -2.64; Ti 1.32 0.01 2.50; Ti -2.75 0.03 1.02; Si 0.04 3.46 -0.08"}, "path": {"about": "Energies here are r²SCAN's with the quicker settings, over form A, which is the lowest with the final ones. These hops can be repeated without end, and each round advances the guest by 1.82 Å along [0 1 0] on average.", "forms": {"A": {"energy, eV": 0.0, "form": "The guest is on a site of Si, 0.29 Å from its centre. Empty site: Si (2.1 Å from the guest)."}}, "hops": [{"from": "A", "to": "A", "in which": "an atom of Si moves 3.75 Å", "top, eV": 3.9}, {"from": "A", "to": "A", "in which": "the guest moves 1.82 Å", "top, eV": 0.5}]}, "run_times": ["r²SCAN relaxation of the perfect supercell, in our DFT code (96 atoms): 67 s on 16 vCPUs (AMD EPYC).", "r²SCAN single points at the full cutoff, on the fine mesh with a search for lower electronic states, and on the coarse mesh, in our DFT code, 9 runs (95 to 96 atoms): 21 to 41 s each on one H100.", "single points in PBEsol, RPBE, optB86b-vdW, in our DFT code, 4 runs (95 to 96 atoms): 11 to 107 s each on one H100.", "relaxations of a reference crystal or molecule in each functional, in our DFT code, 8 runs (2 to 8 atoms): 5 to 56 s each on 8 vCPUs (AMD EPYC).", "a search for forms and paths with the learned potential PET-MAD-S 1.6, which only proposes structures (95 atoms): 1,183 s on 8 vCPUs (Intel Xeon).", "a stretch of the search for the lowest path, which is many r²SCAN relaxations and elastic bands, in our DFT code (95 atoms): 123 s on one H100.", "a search for single sites' forms with the learned potential PET-MAD-S 1.6, which only proposes structures, 2 runs (95 to 96 atoms): 62 to 282 s each on 4 vCPUs (Intel Xeon).", "r²SCAN relaxations of one site, in our DFT code, 2 runs (95 to 96 atoms): 40 to 70 s each on 8 vCPUs (AMD EPYC, AMD EPYC 9755)."]}